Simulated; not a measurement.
{"formula": "TbPO4", "space_group": "I4_1/amd", "property": "point defect", "of": {"defect": "Hf on Tb's site"}, "method": {"name": "r²SCAN supercell at one k-point, searched from several starting structures in PBEsol, relaxed in VASP, given its energies by single points in our DFT code, corrected for its size, and set against HSE06's band edges", "program": "VASP 6.6.1 for the supercells' structures, with our DFT code for their energies, our DFT code for the band edges and the permittivity, and pydefect 0.10.1 for the correction", "known_error": "Twenty donors' levels were 0.15 eV from measured ones on average, but the seven deeper than 0.1 eV were 0.4 off and the worst 1.4; formation energies were 0.5 eV off for Schottky and Frenkel pairs, nearly all in halides, and a like calculation of neutral oxygen vacancies was 0.8 eV off. All those tests but the oxygen vacancies' had VASP's energies for the supercells, and not our DFT code's. The cells weren't relaxed again in our DFT code, which would usually change the energies only slightly. A capture's relaxation and emission peak are more sensitive to that."}, "notes": ["Charges from +1 to −1 were calculated, in a supercell of 72 atoms whose images lie 9.8 Å apart. There, at one mean-value k-point, away from Γ, VASP relaxed twelve defect structures with PBEsol, and then, with r²SCAN, the best at each charge that the defect held. A relaxation stops, often at its first step in the second functional, once it is predicted to gain under 4 meV more in the first or 8 meV in the second, and that gain is counted. One that runs out of steps may have up to 50 meV left. The size correction (after Kumagai and Oba) uses a static permittivity of 8.1 to 9.1 by axis.", "Aligned by the mean electrostatic potential, HSE06's valence-band top lies 0.82 eV below r²SCAN's, and its conduction-band bottom 0.34 eV above r²SCAN's, whose gap is 6.72 eV with the supercell's settings. The 4f electrons of Tb are held in the core, so any band edge, level or trapping that they would bring is left out. Unless it is said below, a deep level stays put while those edges move, so its depth changes by that edge's shift.", "The competing phases have Tb only as trivalent, so a real phase with another valence could raise the defect's least cost.", "Where Hf has a partly filled d or f shell, its levels are less sure, since r²SCAN misplaces such a shell.", "Spin–orbit coupling is left out, though it is strong in the 5d shell of Hf, so any level or spin that involves that shell is less sure.", "The remaining notes are on the crystal's structure and ground state.", "Tb is calculated as trivalent, with its 4f electrons held in the core, so their moment and levels are left out. Its PAW file is pslibrary's, regenerated with an added f projector that was set by agreement with VASP.", "Tb's filled 4f level can really lie above the anions' bands, and narrow the gap greatly.", "The gap in r²SCAN is usually too narrow, unless a real 4f level lies inside it."], "caution": "Some of these results are doubtful; see the notes after them.", "values": {"host_band_gap_eV": 7.88, "stable_charges": [1, 0, -1], "transition_levels": [{"charges": "+1/0", "above_valence_band_eV": 5.88, "below_conduction_band_eV": 2.0}, {"charges": "0/-1", "above_valence_band_eV": 7.39, "below_conduction_band_eV": 0.49}], "formation_energy_with_fermi_level_at_valence_band_top_eV": {"+1": -3.4, "0": 2.48, "-1": 9.87}, "formation_energy_with_fermi_level_in_mid_gap_eV": 0.54, "growth_for_these_energies": {"favours_the_defect": "most", "chemical_potentials_from_elements_at_0_K_eV": {"Hf": -4.3, "Tb": -5.68}, "in_equilibrium_with": ["elemental P", "solid HfO₂ from the Materials Project", "solid Hf₂O(PO₄)₂ from the Materials Project"]}, "unpaired_electrons_outside_4f_shells": {"+1": 0, "0": 1, "-1": 2}, "capture_of_a_carrier": {"charge_before": 0, "captures": "hole", "zero_phonon_line_eV": 5.88, "relaxation_energy_eV": null, "mean_phonon_energy_meV": null, "huang_rhys_factor": null, "classical_barrier_to_nonradiative_capture_eV": null, "emission_peak_if_radiative_eV": null, "emission_width_at_300_K_eV": null}}, "structure": {"origin_choice": 2, "cell": {"a": 6.925, "c": 6.044}, "sites": [["Tb", "4a", 0, 0.75, 0.125], ["P", "4b", 0, 0.25, 0.375], ["O", "16h", 0, 0.0757, 0.2164]], "relaxed_in": "r²SCAN", "starting_structure": "a measured one from the Crystallography Open Database"}, "ground_state": {"method": "r²SCAN", "program": "our DFT code", "energy_above_hull_meV_per_atom": 0, "magnetic_order_without_4f_moments": "none"}, "notes_on_the_results": {"notes": ["The formation energies and levels are from single points in our DFT code with r²SCAN, at the same k-point, on the structures that VASP relaxed: the perfect cell's and the defect's at charges of +1, 0 and −1. The elements' energies are our DFT code's too, as the chemical potentials are. The structures, the spins, the orbitals that decide which states count and the relaxation that follows a capture are VASP's. So are r²SCAN's own gap and band edges above, and the energy by which the perfect crystal traps a carrier, which therefore compares only roughly with the energies here. Our DFT code holds the 4f electrons of Tb in the core too, with an f projector that was set by agreement with VASP.", "At a charge of +1, it has 8 O at 2.19 to 2.25 Å, where Tb had 8 O at 2.32 to 2.39 Å. At a charge of 0, with one unpaired electron and 94% of the atoms' spin on one Hf, it has 8 O at 2.28 to 2.31 Å, where Tb had 8 O at 2.32 to 2.39 Å. At a charge of −1, with two unpaired electrons and 70% of the atoms' spin on one Hf, it has 7 O at 2.19 to 2.50 Å, where Tb had 8 O at 2.32 to 2.39 Å (of which 1 O is now 2.76 Å away), and lies 0.4 Å off the site.", "At a charge of 0 the defect can capture a hole from the valence-band top, which frees 5.88 eV. The energy that the atoms then give to phonons is too sensitive to the small forces that were left on the initial structure, so it isn't given, and nor is what follows from it. Any error in HSE06's gap passes into these energies. Transitions within Hf's own d or f shells weren't calculated. The hole is taken from its band's edge, though by this method it first traps itself in this crystal, by 0.53 eV, which would lower the zero-phonon line by as much.", "O₂ is taken as no richer than at 1000 K and 1 bar, and all else is at 0 K. With the Fermi level less than 3.40 eV above the valence-band top its energy is below zero, so it would form until it had pushed the Fermi level back.", "By this method, the last electron at a charge of −1 is bound hardly more deeply, if at all, than one that traps itself in the perfect crystal, which gains 0.48 eV with its self-interaction avoided. So it may belong or pass to the host, and that charge may not be stable. Each charge's spin was chosen at a k-point that splits degenerate levels, and in PBEsol unless another came close there, so a higher one may be the true one. Only the nearest neighbours are listed, so longer bonds may be left out. HSE06 often makes so wide a gap too narrow, by a few tenths of an eV or, in the widest, by over 2 eV, so levels may lie further from one edge or both than is given, and one just inside the true gap may be missed. The edges' error also passes into the formation energies of charged states, and of those with a shallow or localised carrier.", "The remaining notes are on the crystal's structure and ground state.", "Only estimates put some other structures of this formula higher, so one may still be lower. They rest partly on a stored DFT result in VASP's r²SCAN, shifted by a fit to the scale of our DFT code's r²SCAN, and partly on a structure that a learned potential relaxed, and DFT didn't."]}, "run_times": {"this_property": ["Our DFT code, r²SCAN single point (12 atoms, 4×4×4 k-mesh): 8 s on 4 vCPUs (Intel Xeon).", "Our DFT code, HSE06 single point with band energies (12 atoms, 32 k-points, bands at 2 k-points): 18 s on 16 vCPUs (Intel Xeon).", "Our DFT code, r²SCAN single point with band energies (12 atoms, 5×5×5 k-mesh, bands at 4 k-points): 9 s on 4 vCPUs (Intel Xeon).", "Our DFT code, r²SCAN DFPT Γ-point phonons, permittivity and Born charges with their ground state (12 atoms, 4×4×4 k-mesh): 43 s on 16 vCPUs (AMD EPYC).", "pydefect, finite-size charge corrections, 13 runs: 2 to 3 s each on 4 vCPUs, summing to 30 s.", "Our DFT code, r²SCAN single point, 4 runs (72 atoms, 1 k-point): from 18 s to 56 s (spin-polarised) on 16 vCPUs (Intel Xeon), summing to 2.5 min.", "Its runs, timed or not, include those on the perfect crystal, and any on an element, but not those behind its hull of competing phases."]}}